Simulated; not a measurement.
{"formula": "NbS2", "space_group": "P6_3/mmc", "property": "barrier to an ion's migration", "of": {"ion": "S", "charge": -2, "mechanism": "vacancy", "path": "the easiest"}, "method": {"name": "r²SCAN+rVV10 in a supercell, on paths from nudged elastic bands in the learned potential PET-OMat", "program": "The DFT code, with UPET 0.3.1 and ASE 3.30 for the paths", "known_error": "For doubly charged ions in magnets we have compared only two barriers with measurements, and r²SCAN+U was within the measured range for Co in CoO, and 0.4 eV above it for Ni in NiO, where half of that came from a saddle that ended in a higher electronic state."}, "notes": ["The barrier is the least energy, above the lowest form of one isolated vacancy, at which the hops that were found join into an endless path. The energy to make the vacancy, its binding to other defects, and zero-point motion are left out.", "The potential's own figures and the size corrections come from structures that the learned potential PET-OMat relaxed and DFT didn't. The potential was trained on PBE, and has no notion of charge.", "Each energy has its own size correction, for the strain between the defect and its periodic copies, which the potential finds in a cell of 288 atoms.", "The search follows a limited number of forms and hops, and can miss a lower path.", "Fixed settings of the search for hops, unless a run says otherwise: BFGS relaxes the defect's forms to 0.015 eV/Å or for 150 steps, whichever comes first. Each hop is first relaxed halfway along, in up to 5 of the roomiest ways past the atoms in between. Only hops that may bear on a barrier, and a few more, get a band, by one of those ways. Another way gets one only if its middle lies below that band's top, so a lower way can be missed. A band starts with 5 to 9 images between its ends, and has springs of 1 eV/Å² and the improved tangent. FIRE moves it to 0.3 eV/Å or for 25 steps, and then, with its top image climbing and looser limits for the others, to 0.04 eV/Å or for 80 steps. A band that passes a resting place is split there. A top image that hasn't settled is then moved on its own, by BFGS. A hop is given up if its ends relax to other places, if over 0.12 eV/Å is left on its top image, or if an atom jumps over 2.2 Å between images. In a larger cell BFGS relaxes each form and saddle to 0.01 eV/Å or for 110 steps, with a saddle kept from moving along its unstable mode, or along its band if none is found. It counts as lost there if its fastest atom's distance to one of its 4 nearest neighbours changes by over 0.3 Å. Any band still running 120 minutes into the search is stopped, and so is any relaxation at 180 minutes.", "Fixed settings of the denser bands in PET-OMat: up to 12 hops that still have no saddle, and may decide the easiest path or the barrier that was asked for, get such bands from two starts, and keep the lower. Those have 7 to 35 images between their ends, whatever number the run has set, and springs of 5 eV/Å². FIRE moves them whole for up to 250 steps, and only then do their top images climb, by BFGS. They are given up 220 minutes into the search, and in this potential the search's other two limits on time are 180 minutes longer than usual.", "Fixed settings of DFT's correction of a hop: it takes up to 10 quasi-Newton steps, which start from the potential's force constants and move no atom over 0.2 Å. They end once the next is predicted to change the energy by under 0.02 eV, or 0.06 after the last that is allowed, and that change is added. A saddle whose first forces reach 0.15 eV/Å (rms) is also tested by a step off it, if any step is left.", "The remaining notes are on the crystal's structure and ground state.", "r²SCAN+rVV10 can choose the wrong magnetic order, or give one to a crystal that really has none."], "caution": "Some of these results are doubtful; see the notes after them.", "values": {"barrier_eV": 0.94, "path_crosses_the_crystal": "in the ab plane", "hops_calculated_in_DFT": [{"between": "two S sites", "length_Å": 3.34, "direction": "along a", "saddle_above_the_lowest_form_eV": 0.94}], "neighbours_of_the_moving_ion": {"at_the_limiting_saddle": "2 Nb at 2.32 to 2.49 Å and 4 S at 2.86 to 3.32 Å", "nearest_other_atom_there": "Nb at 3.02 Å", "nearest_Nb_there_had_they_not_moved": "2.03 to 2.52 Å", "nearest_Nb_when_it_is_on_its_lattice_site": "3 at 2.48 Å"}, "size_correction_in_the_barrier_eV": -0.03, "by_the_learned_potential_alone": {"barrier_eV": 0.97, "energies_along_the_limiting_hop_without_size_correction_eV": [0.0, 0.24, 0.72, 0.95, 1.0, 0.95, 0.73, 0.23, 0.0], "limiting_hop_bows_by_Å": 0.4}}, "structure": {"cell": {"a": 3.34, "c": 12.14}, "sites": [["Nb", "2b", 0, 0, 0.25], ["S", "4f", "1/3", "2/3", 0.1216]], "relaxed_in": "r²SCAN+rVV10", "starting_structure": "a calculated one from the Materials Project"}, "ground_state": {"method": "r²SCAN+rVV10", "program": "dft", "energy_above_hull_meV_per_atom": 0, "magnetic_order": "antiferromagnetic"}, "notes_on_the_results": {"notes": ["The supercell has 96 atoms and repeats every 12.1 Å, with the crystal's lattice held. The vacancy is made by removing S²⁻, against a uniform background charge, so no polaron goes with it. The crystal's gap is too narrow to tell whether the vacancy keeps that charge, or passes some of it to the bands.", "The supercell's net moment is 0.6 μB with the vacancy at rest, and 2.7 at the saddle. Each was started from one pattern of spins, and other states of the spins or orbitals, which weren't searched, could shift the barrier.", "On the potential's vacancy and saddle, r²SCAN+rVV10 found forces of 0.17 eV/Å (rms). Relaxing them in r²SCAN+rVV10 moved atoms by up to 0.52 Å. That took 2 steps for the vacancy and 9 steps for the saddle.", "Of 5 candidate hops, the potential has a finished band for each. With no correction for the cell's size, it has the limiting hop's top at 1.00 eV. The lowest hops that this calculation left to the potential are one of 3.12 Å along c, with its top at 0.43 eV; one of 3.53 Å, at 3.03 eV; one of 4.86 Å, at 3.54 eV.", "Joining hops into one network in all three directions takes 3.01 eV, by a calculation that rests partly on structures which only the potential relaxed.", "To the potential this lattice is squeezed, with a mean pressure of 1.3 GPa, which can shift its own values. PET-OMat takes no spins as input, and learned mostly from parallel ones.", "In the supercell the potential has 1.00 eV for the saddle that limits its own easiest path, and on the same structures, with no atom moved, a second potential, MACE-MPA-0, has 0.95 eV.", "The remaining notes are on the crystal's structure and ground state.", "In its magnetic order, a distortion shifts atoms by up to 0.02 Å, which is averaged out in the structure that is given.", "Calculated moments can open a gap as narrow as this crystal's in one that is really a metal, as r²SCAN's do in TaSe₂, though a real gap may also be wider."]}, "run_times": {"this_property": ["The learned potential PET-OMat, relaxations and nudged elastic bands for a vacancy's hops, then single points of the smaller cell in MACE-MPA-0 (95 atoms, at least 5 paths, minima and saddles relaxed again with 287 atoms): 4.6 min on 16 vCPUs (AMD EPYC).", "The learned potential PET-OMat, finite-difference Hessian to precondition DFT's steps, 2 runs (95 atoms): 67 to 73 s each on 4 vCPUs (AMD EPYC).", "r²SCAN+rVV10 single point, 14 runs (95 atoms, 2×2×2 k-mesh, spin-polarised, charged cell): 59 s to 2.0 min each on 16 vCPUs (AMD EPYC), summing to 22 min.", "Together these used 7.2 vCPU-hours."]}}